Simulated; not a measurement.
{"formula": "Sc2Zr2N3", "space_group": "C2/m", "property": "vacancy", "of": {"defect": "Zr vacancy", "charge": 0}, "method": {"name": "r²SCAN supercell, relaxed in a fixed cell", "program": "dft", "known_error": "In 25 pure metals the vacancy's energy was 0.3 eV from the measured one on average and up to 1.1 eV off; no alloy or metallic compound was checked, and of magnetic compounds only two oxides, whose O vacancies were 0.3 and 0.9 eV too high."}, "notes": ["It is in a supercell of 63 atoms that repeats every 9.7 Å.", "In the compound the chemical potential of Zr is at most its element's, and wherever it is lower, the vacancy costs less by as much."], "values": {"formation_energy_with_its_atom_put_in_its_element_eV": 3.26, "the_same_with_no_atom_moved_eV": 4.13, "element_as": "ω-Zr (space group P6/mmm, lower in r²SCAN than its usual form)", "change_of_net_moment_muB": 0.0}, "structure": {"cell": {"a": 10.711, "b": 3.237, "c": 5.571, "beta": 101.11}, "sites": [["Sc", "4i", 0.3734, 0, 0.1184], ["Zr", "4i", 0.1334, 0, 0.3643], ["N", "2a", 0, 0, 0], ["N", "4i", 0.2491, 0, 0.7554]], "relaxed_in": "r²SCAN", "starting_structure": "a calculated one from the Alexandria database"}, "ground_state": {"method": "r²SCAN", "program": "dft", "energy_above_hull_meV_per_atom": 77, "magnetic_order": "none"}, "notes_on_the_results": {"notes": ["Relaxing moves the nearest atoms: 4 N by 0.13 Å outwards on average.", "A learned potential (PET-OMat) gave DFT its first guess, and found no other low minimum by pushing the atoms around this vacancy."]}, "run_times": {"this_property": ["The learned potential PET-OMat, relaxations of a supercell with a vacancy (62 atoms, 1 defect position): 22 s on 16 vCPUs (AMD EPYC).", "r²SCAN relaxation in a fixed cell, 2 runs (3×3×3 k-mesh): 5 s (63 atoms, 4 steps) and 6 s (62 atoms, 6 steps) on one H100 GPU.", "r²SCAN single point, 3 runs (62 atoms): from 28 s (3×3×3 k-mesh) to 89 s (180 k-points) on 16 vCPUs, summing to 2.7 min.", "r²SCAN single point, 3 runs: from 4 s (7 atoms, 243 k-points) to 5.5 min (62 atoms, 3×3×3 k-mesh, spin-polarised) on 4 vCPUs (Intel Xeon), summing to 6.6 min.", "Together these used 75 vCPU-minutes and 11 s of an H100.", "Its runs, timed or not, include those on the perfect crystal, but not any shared ones behind its element's energy."]}}